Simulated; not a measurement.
{"title": "SiH₂Cl₂(g) → SiHCl₂* + H*, at the two atoms of one dimer (bare Ge and bare Ge) on Si(001)-2×1", "sort": "dissociative adsorption", "process": "epitaxy on Si from the vapour, or its doping, pretreatment or contamination", "equation": "SiH₂Cl₂(g) → SiHCl₂* + H*", "surface": "Si(001)-2×1: rows of dimers, eight to a cell. It is clean. The site is the two atoms of one dimer (Ge and Ge), which are bare. In the equation, * marks a group on the surface.", "molecules": ["dichlorosilane"], "series": [{"series": "dissociative adsorption, as the site's atoms change (reaction: SiH₂Cl₂(g) → SiHCl₂* + H*; crystal: Si; face: (001)-2×1; cover of the other sites: none; site: the two atoms of one dimer)", "what_changes": "the site's atoms", "here": "at the two atoms of one dimer (bare Ge and bare Ge)"}, {"series": "dissociative adsorption, as the reaction changes (crystal: Si; face: (001)-2×1; cover of the other sites: none; at the two atoms of one dimer (bare Ge and bare Ge))", "what_changes": "the reaction", "here": "SiH₂Cl₂(g) → SiHCl₂* + H*"}, {"series": "dissociative adsorption, as the crystal changes (reaction: SiH₂Cl₂(g) → SiHCl₂* + H*; face: (001)-2×1; cover of the other sites: none; strain: that of growth on Si; at the two atoms of one dimer (bare Ge and bare Ge))", "what_changes": "the crystal", "here": "Si"}, {"series": "dissociative adsorption, as the cover of the other sites changes (reaction: SiH₂Cl₂(g) → SiHCl₂* + H*; crystal: Si; face: (001)-2×1; at the two atoms of one dimer (bare Ge and bare Ge))", "what_changes": "the cover of the other sites", "here": "none"}, {"series": "dissociative adsorption, as the site changes (reaction: SiH₂Cl₂(g) → SiHCl₂* + H*; crystal: Si; face: (001)-2×1; cover of the other sites: none; site's atoms: Ge and Ge)", "what_changes": "the site", "here": "at the two atoms of one dimer (bare Ge and bare Ge)"}], "method": {"slab": "The slab has 7 atomic layers, and was built at the bulk's r²SCAN+rVV10 lattice constants. Its lowest two layers are held, as is the underside's ending of H. The top's reconstruction and cover were chosen, and weren't tested against others. For this record DFT relaxed all but the 64 held atoms of the slab's 144 (Ge₂Si₁₁₀H₃₂), in a periodic cell of 15.37 by 15.37 Å at 90° (2.36 nm²) that is 27.5 Å high.", "dft": "Plane-wave PAW DFT in our DFT code, with a cutoff of 510 eV (around which the plane waves fade out), the single k-point (0.25, 0.25), Gaussian smearing of 0.02 eV and a dipole correction. Each gas is one molecule in a box, at the same cutoff. Structures were converged on r²SCAN+rVV10's own forces, to 0.03 eV/Å unless a doubt says otherwise, by our optimiser, in which a learned potential only chooses the next point. Each energy is then a single point with a search for lower electronic states, magnetic ones included. The values in HSE06-D3(BJ), rev-vdW-DF2 and RPBE are such single points on r²SCAN+rVV10's structures, and not those methods' own minima or saddles. RPBE has no dispersion term, so can put a state that dispersion binds, as it does a large adsorbed molecule, far too high.", "search": "Paths were searched with the potential PET-MAD (PET-MAD-S 1.6, learned from r²SCAN without spin), with D3(BJ) added. From 2 choices of reacting atoms it relaxed 205 poses with the bonds half made, tried to climb from 23 of them to saddles, and drove the bonds from 20 other starts, and found 16 paths, repeats included. Some of those tries were on this slab with its other bare atoms of group IV capped by H, since the potential can let them catch the fragments. A saddle from there was only a first guess on the bare slab. 3 of the lowest paths were then tried in DFT. The record gives one that runs downhill from the gas if there is one, and otherwise the lowest, preferring those without side reactions. Each saddle has a negative curvature in DFT, and was followed down on both sides. A lower path, or another reaction altogether, may exist. Any barrier between the gas and the path's start wasn't searched for in DFT.", "zero_point_terms": "They are harmonic, from the vibrations of 11 atoms at and around the reacting bonds, with all the others held. Each is for r²SCAN+rVV10's own states, and needn't suit a method whose value is between others.", "warnings": "The optimiser's points go through the program's interface for dynamics, which can warn of a trajectory's energy whenever the search jumps to an unrelated structure. A real change of electronic state at a given structure shows against its single point, and is then listed as a doubt."}, "known_errors": ["This sort of step missed our check against measurements. Against 3 measured activation energies of hydrides' and HCl's sticking on Si(001) and Ge(001), with zero-point terms added and the lowest of our mechanisms for each, r²SCAN+rVV10 was off by 0.33 eV on average (98% of their mean size), and too low in each. On the same structures the error was 0.26 eV (77%) in HSE06-D3(BJ), 0.21 eV (62%) in rev-vdW-DF2, 0.19 eV (57%) in RPBE. An apparent activation energy of sticking is only a rough measure of the saddle's energy from the gas.", "In 94 random steps of this kind, a second search with two to four times the tries found a path more than 0.1 eV lower, or one with no barrier, in 6, where barriers averaged 1.0 eV. Six slower ones hadn't ended, and neither search can find a mechanism that wasn't among its routes.", "On our structures, mostly of non-metals, VASP's single points repeated 133 of r²SCAN+rVV10's barriers to 0.008 eV on average (1% of their mean size), and 159 reaction energies to 0.012 eV (1%). A finer k-mesh moved such values by under 0.01 eV on average (under 1%), and by 0.17 eV at most.", "Energies are electronic ones, extrapolated to no smearing, with no zero-point, thermal or entropy terms and no spin–orbit coupling. They hold for this slab and coverage, and the slab's size wasn't varied for this case."], "doubts": ["Some of these results are doubtful; see the notes after them."], "reacting_bonds": {"site_and_mechanism": "SiHCl₂ goes to a surface Ge atom and H to the other", "bonds_to_form": ["Si145–Ge12", "H148–Ge11"], "bonds_to_break": ["Si145–H148"]}, "outcome": "One saddle was found on the path.", "values": [{"quantity": "barrier", "definition": "The energy of the saddle less that of the adsorbed complex. The path itself starts 0.08 eV above the latter, and no barrier between those two was calculated.", "eV": {"r²SCAN+rVV10": 0.52, "HSE06-D3(BJ)": 0.58, "rev-vdW-DF2": 0.63, "RPBE": 0.66}, "agreement": "The slab's 3 methods with dispersion span 0.11 eV, or 21% of r²SCAN+rVV10's value.", "zero_point_term_to_add_eV": {"r²SCAN+rVV10": -0.05}}, {"quantity": "saddle's energy from the gas", "definition": "The energy of the saddle less that of the reactants apart. It's negative where the saddle lies below the gas's level.", "eV": {"r²SCAN+rVV10": 0.06, "HSE06-D3(BJ)": 0.01, "rev-vdW-DF2": 0.2, "RPBE": 0.74}, "agreement": "The slab's 3 methods with dispersion agree on the sign, and span 0.19 eV. RPBE, without dispersion, has the same sign as r²SCAN+rVV10.", "zero_point_term_to_add_eV": {"r²SCAN+rVV10": -0.04}}, {"quantity": "reverse barrier", "definition": "The energy of the saddle less that of the path's end.", "eV": {"r²SCAN+rVV10": 1.81, "HSE06-D3(BJ)": 1.88, "rev-vdW-DF2": 1.64, "RPBE": 1.64}, "agreement": "The slab's 3 methods with dispersion span 0.24 eV, or 13% of r²SCAN+rVV10's value.", "zero_point_term_to_add_eV": {"r²SCAN+rVV10": -0.04}}, {"quantity": "largest rise", "definition": "Each method's own largest rise from one state to a later one, between the reactants and the products, among the states that it calculated. In r²SCAN+rVV10 it's from the adsorbed complex to the saddle.", "eV": {"r²SCAN+rVV10": 0.52, "HSE06-D3(BJ)": 0.58, "rev-vdW-DF2": 0.63, "RPBE": 0.74}, "agreement": "The slab's 3 methods with dispersion span 0.11 eV, or 21% of r²SCAN+rVV10's value.", "zero_point_term_to_add_eV": {"r²SCAN+rVV10": -0.05}}, {"quantity": "adsorption energy", "definition": "The energy of the adsorbed complex less that of the reactants apart. It's negative where the gas binds, before it reacts. Only places near the reacting sites were searched.", "eV": {"r²SCAN+rVV10": -0.46, "HSE06-D3(BJ)": -0.58, "rev-vdW-DF2": -0.43, "RPBE": 0.08}, "agreement": "The slab's 3 methods with dispersion agree on the sign, and span 0.15 eV, or 33% of r²SCAN+rVV10's value. RPBE, without dispersion, has the opposite sign to r²SCAN+rVV10.", "zero_point_term_to_add_eV": {"r²SCAN+rVV10": 0.01}}, {"quantity": "reaction energy", "definition": "The energy of the path's end less that of the reactants apart. It's negative where the step releases energy. The product is the minimum in which this path ends, and may not be the lowest.", "eV": {"r²SCAN+rVV10": -1.74, "HSE06-D3(BJ)": -1.87, "rev-vdW-DF2": -1.44, "RPBE": -0.9}, "agreement": "The slab's 3 methods with dispersion agree on the sign, and span 0.43 eV, or 25% of r²SCAN+rVV10's value. RPBE, without dispersion, has the same sign as r²SCAN+rVV10.", "zero_point_term_to_add_eV": {"r²SCAN+rVV10": 0.01}}, {"quantity": "reaction energy to the lowest product found", "definition": "The same equation's energy, to the lowest product of a separate search over sites and conformers, which a learned potential proposed and DFT relaxed. No path to that product was calculated. This case's series take this value. Its route or site, before it relaxed: SiHCl₂ goes to a surface Ge atom and H to the other. In it Ge11 is bonded to H148, Si27, Si23 and Ge12; Ge12 is bonded to Si145, Si28, Si24 and Ge11; Si145 is bonded to H149, Cl147, Cl146 and Ge12; H148 is bonded to Ge11. It's the lower of the two in r²SCAN+rVV10, but in RPBE the product of the plain reaction energy lies lower.", "eV": {"r²SCAN+rVV10": -1.84, "HSE06-D3(BJ)": -1.99, "rev-vdW-DF2": -1.54, "RPBE": -0.84}, "agreement": "The slab's 3 methods with dispersion agree on the sign, and span 0.45 eV, or 24% of r²SCAN+rVV10's value. RPBE, without dispersion, has the same sign as r²SCAN+rVV10."}], "rate_constants": {"about": "log₁₀ of rates in s⁻¹ over one saddle at one site, by harmonic transition-state theory. Each takes its method's energies, and r²SCAN+rVV10's quantum vibrations of the atoms that the zero-point terms cover, with those under 50 cm⁻¹ raised to that. The spread is that of the methods with dispersion. It isn't the whole error, since tunnelling, other paths, anharmonic motion and the other atoms' entropy are left out. None is given where a barrier is too low for the theory, or from a molecule that the method binds by under 3kT. They haven't been checked against measurements, and aren't rates of growth or etching.", "tables": [{"of": "From the gas over the saddle. It's for a free site and an ideal gas at 1 Torr, and holds while adsorbed molecules mostly desorb again. None is given where they would mostly fill the site.", "rates": [{"celsius": 400, "log10_per_second": {"r²SCAN+rVV10": 0.4, "HSE06-D3(BJ)": 0.8, "rev-vdW-DF2": -0.7, "RPBE": -4.7}, "spread_in_decades": 1.5}, {"celsius": 600, "log10_per_second": {"r²SCAN+rVV10": 0.6, "HSE06-D3(BJ)": 0.9, "rev-vdW-DF2": -0.2, "RPBE": -3.3}, "spread_in_decades": 1.1}, {"celsius": 800, "log10_per_second": {"r²SCAN+rVV10": 0.8, "HSE06-D3(BJ)": 1.1, "rev-vdW-DF2": 0.2, "RPBE": -2.4}, "spread_in_decades": 0.9}, {"celsius": 1000, "log10_per_second": {"r²SCAN+rVV10": 1.0, "HSE06-D3(BJ)": 1.2, "rev-vdW-DF2": 0.4, "RPBE": -1.7}, "spread_in_decades": 0.8}]}, {"of": "From the adsorbed complex over the saddle. The molecule can desorb instead, so this doesn't rank gases by how readily they react.", "rates": [{"celsius": 400, "log10_per_second": {"r²SCAN+rVV10": 8.3, "HSE06-D3(BJ)": 7.8, "rev-vdW-DF2": 7.5, "RPBE": null}, "spread_in_decades": 0.8}, {"celsius": 600, "log10_per_second": {"r²SCAN+rVV10": 9.1, "HSE06-D3(BJ)": 8.7, "rev-vdW-DF2": 8.5, "RPBE": null}, "spread_in_decades": 0.6}, {"celsius": 800, "log10_per_second": {"r²SCAN+rVV10": 9.6, "HSE06-D3(BJ)": 9.3, "rev-vdW-DF2": 9.1, "RPBE": null}, "spread_in_decades": 0.5}, {"celsius": 1000, "log10_per_second": {"r²SCAN+rVV10": 10.0, "HSE06-D3(BJ)": 9.7, "rev-vdW-DF2": 9.5, "RPBE": null}, "spread_in_decades": 0.5}]}, {"of": "Backwards from the path's end over the saddle.", "rates": [{"celsius": 400, "log10_per_second": {"r²SCAN+rVV10": -0.4, "HSE06-D3(BJ)": -1.0, "rev-vdW-DF2": 0.8, "RPBE": 0.8}, "spread_in_decades": 1.8}, {"celsius": 600, "log10_per_second": {"r²SCAN+rVV10": 2.6, "HSE06-D3(BJ)": 2.2, "rev-vdW-DF2": 3.6, "RPBE": 3.6}, "spread_in_decades": 1.4}, {"celsius": 800, "log10_per_second": {"r²SCAN+rVV10": 4.6, "HSE06-D3(BJ)": 4.2, "rev-vdW-DF2": 5.3, "RPBE": 5.4}, "spread_in_decades": 1.1}, {"celsius": 1000, "log10_per_second": {"r²SCAN+rVV10": 5.9, "HSE06-D3(BJ)": 5.6, "rev-vdW-DF2": 6.5, "RPBE": 6.5}, "spread_in_decades": 0.9}]}]}, "notes": ["HSE06-D3(BJ)'s values are less sure, since the program warned of the surface before the step, the saddle, the path's end and the adsorbed complex (dispersion reference change)."], "states": {"about": "All of these are r²SCAN+rVV10's, unless a key names another method. An atom's number is its place in the cell, and a bonded neighbour is any atom within about 1.3 times the sum of the covalent radii, which at a saddle can be a mere contact. Energies count from the surface before the step, with any arriving gas far away. An imaginary wavenumber is from DFT's curvature along a direction that the optimiser's model gave, so its size is a lower limit. Stiff vibrations are the harmonic ones above 1300 cm⁻¹, of the atoms around the reacting bonds alone. Bader's charges are left out where their basins were doubtful, and on a slab with covalent bonds between like atoms, where their signs can mislead. Löwdin's are on another scale, and are too positive by the electrons that their orbitals miss, as their mean shows. A slab's gap and edges are those of the whole thin slab at its k-points, surface states and underside included, so they aren't the material's own. Those points omit Γ, so they can overstate even the slab's gap, and serve only to compare states. Where a molecule has no bound empty level, its LUMO is a state of its box. The dipole is the whole cell's, and is positive where its positive end is on top.", "in_order": [{"state": "the surface before the step", "is": "a minimum", "bonded_neighbours_Å": {"Ge11": "Si23 2.38, Si27 2.38, Ge12 2.52", "Ge12": "Si28 2.47, Si24 2.47, Ge11 2.52"}, "loewdin_charges_e": {"Ge11": 0.19, "Ge12": -0.13, "mean of all atoms": 0.04}, "gap_eV": {"r²SCAN+rVV10": 0.61, "HSE06-D3(BJ)": 0.98}, "band_edges_from_the_vacuum_eV": {"r²SCAN+rVV10": {"highest_filled": -5.32, "lowest_empty": -4.72}, "HSE06-D3(BJ)": {"highest_filled": -5.48, "lowest_empty": -4.5}}, "dipole_e_Å": -0.29}, {"state": "the arriving gas", "is": "a molecule of SiH₂Cl₂", "lengths_Å": {"Si145–H148": 1.47}, "stiff_vibrations_per_cm": [2268, 2280], "bonded_neighbours_Å": {"Si145": "H148 1.47, H149 1.47, Cl146 2.04, Cl147 2.04", "H148": "Si145 1.47"}, "loewdin_charges_e": {"Si145": 0.97, "H148": -0.08, "mean of all atoms": 0.07}, "homo_lumo_gap_eV": {"r²SCAN+rVV10": 7.38, "HSE06-D3(BJ)": 8.03}}, {"state": "the adsorbed complex", "is": "a minimum off the path, the lowest that was found with the gas whole, which may lie at another site", "energy_eV": -0.46, "lengths_Å": {"Si145–H148": 1.47, "Cl146–Ge11": 2.74, "Si145–Ge11": 3.87}, "stiff_vibrations_per_cm": [2276, 2306], "bonded_neighbours_Å": {"Ge11": "Si27 2.39, Si23 2.39, Ge12 2.54, Cl146 2.74", "Si145": "H149 1.47, H148 1.47, Cl147 2.03, Cl146 2.09", "Cl146": "Si145 2.09, Ge11 2.74", "H148": "Si145 1.47"}, "loewdin_charges_e": {"Ge11": 0.17, "Si145": 0.94, "Cl146": -0.14, "H148": -0.08, "mean of all atoms": 0.04}, "gap_eV": {"r²SCAN+rVV10": 0.63, "HSE06-D3(BJ)": 1.01}, "dipole_e_Å": -0.06, "other_bonds_since_the_reactants": "Ge11–Cl146 formed"}, {"state": "the path's start", "is": "a minimum", "energy_eV": -0.38, "lengths_Å": {"Si145–Ge12": 4.02, "H148–Ge11": 1.98, "Si145–H148": 1.52}}, {"state": "the saddle", "is": "a saddle", "energy_eV": 0.06, "lengths_Å": {"Si145–Ge12": 2.67, "H148–Ge11": 1.71, "Si145–H148": 1.7}, "angles_deg": {"H148–Si145–Ge12": 80, "Si145–H148–Ge11": 124}, "imaginary_wavenumber_per_cm": 97, "stiff_vibrations_per_cm": [1472, 2208], "bonded_neighbours_Å": {"Ge11": "H148 1.71, Si23 2.39, Si27 2.39, Ge12 2.50", "Ge12": "Si28 2.41, Si24 2.41, Si145 2.67, Ge11 2.50", "Si145": "H149 1.48, H148 1.70, Cl146 2.05, Cl147 2.09, Ge12 2.67", "H148": "Si145 1.70, Ge11 1.71"}, "loewdin_charges_e": {"Ge11": 0.13, "Ge12": -0.17, "Si145": 0.9, "H148": -0.06, "mean of all atoms": 0.04}, "gap_eV": {"r²SCAN+rVV10": 0.64, "HSE06-D3(BJ)": 1.02}, "dipole_e_Å": -0.51}, {"state": "the path's end", "is": "a minimum", "energy_eV": -1.74, "lengths_Å": {"Si145–Ge12": 2.36, "H148–Ge11": 1.53, "Si145–H148": 4.08}, "stiff_vibrations_per_cm": [2070, 2209], "bonded_neighbours_Å": {"Ge11": "H148 1.53, Si27 2.40, Si23 2.40, Ge12 2.49", "Ge12": "Si145 2.36, Si28 2.40, Si24 2.40, Ge11 2.49", "Si145": "H149 1.48, Cl147 2.05, Cl146 2.05, Ge12 2.36", "H148": "Ge11 1.53"}, "loewdin_charges_e": {"Ge11": 0.07, "Ge12": -0.08, "Si145": 0.83, "H148": 0.0, "mean of all atoms": 0.04}, "gap_eV": {"r²SCAN+rVV10": 0.65, "HSE06-D3(BJ)": 1.02}, "dipole_e_Å": -0.4}]}, "structures": {"about": "Positions in Å of the reacting groups and the atoms that hold them, with the vacuum along +z. The slab is periodic in its plane, so two bonded atoms may be printed a cell apart. The minima and saddles are r²SCAN+rVV10's.", "the path's start": "Ge11 8.58 7.69 14.69; Ge12 11.01 7.68 15.44; Si23 7.79 5.63 13.75; Si24 11.43 5.87 13.81; Si27 7.78 9.75 13.78; Si28 11.43 9.50 13.82; Si145 7.81 7.14 17.82; Cl146 8.23 8.85 18.82; Cl147 6.06 6.30 18.43; H148 7.57 7.56 16.38; H149 8.92 6.18 17.92", "the saddle": "Ge11 8.45 7.69 14.73; Ge12 10.91 7.68 15.18; Si23 7.78 5.60 13.77; Si24 11.44 5.80 13.77; Si27 7.78 9.78 13.78; Si28 11.44 9.58 13.79; Si145 9.61 7.56 17.50; Cl146 10.32 9.40 18.06; Cl147 8.06 7.25 18.88; H148 8.29 7.66 16.43; H149 10.42 6.37 17.82", "the path's end": "Ge11 8.29 7.69 15.02; Ge12 10.78 7.69 15.01; Si23 7.80 5.68 13.80; Si24 11.43 5.77 13.73; Si27 7.80 9.70 13.80; Si28 11.43 9.60 13.73; Si145 11.85 7.73 17.11; Cl146 11.37 9.49 18.06; Cl147 11.23 6.13 18.23; H148 7.82 7.69 16.48; H149 13.33 7.67 17.02"}, "notes_on_the_results": {"doubts": ["The program warned of the lowest product in HSE06-D3(BJ) (dispersion reference change)."]}, "run_times": ["relaxations with the learned potential PET-MAD and D3(BJ) (144 atoms): 112 s on 8 vCPUs (AMD EPYC).", "r²SCAN+rVV10 relaxation in our DFT code, with the learned potential PET-MAD choosing the steps, 12 runs (144 to 149 atoms): 55 to 227 s each on 16 vCPUs (AMD EPYC).", "r²SCAN+rVV10 single point in our DFT code, with a search for lower electronic states, 15 runs (144 to 149 atoms): 121 to 419 s each on 16 vCPUs (AMD EPYC, AMD EPYC 9755, Intel Xeon 6975P-C).", "search for the step's paths with the learned potential PET-MAD and D3(BJ), 2 runs (149 to 163 atoms): 1,142 to 3,711 s each on 16 vCPUs (AMD EPYC).", "r²SCAN+rVV10 relaxation of a molecule in our DFT code, with the learned potential PET-MAD choosing the steps (5 atoms): 17 s on 8 vCPUs (AMD EPYC).", "r²SCAN+rVV10 single point of a molecule in our DFT code, with a search for lower electronic states (5 atoms): 21 s on 8 vCPUs (AMD EPYC).", "r²SCAN+rVV10 search for saddles and their ends in our DFT code, with the learned potential PET-MAD choosing the steps (149 atoms): 1,443 s on 16 vCPUs (AMD EPYC).", "search for the lowest product with the learned potential PET-MAD and D3(BJ) (149 atoms): 301 s on 16 vCPUs (Intel Xeon).", "rev-vdW-DF2 single point in our DFT code, with a search for lower electronic states, 2 runs (144 to 149 atoms): 60 to 66 s each on 16 vCPUs (AMD EPYC).", "RPBE single point in our DFT code, with a search for lower electronic states, 2 runs (144 to 149 atoms): 62 to 153 s each on 16 vCPUs (AMD EPYC, AMD EPYC 9755).", "HSE06-D3(BJ) single point in our DFT code, with a search for lower electronic states (149 atoms): 24 s on one H100.", "rev-vdW-DF2 single point of a molecule in our DFT code, with a search for lower electronic states (5 atoms): 11 s on 8 vCPUs (AMD EPYC).", "RPBE single point of a molecule in our DFT code, with a search for lower electronic states (5 atoms): 7 s on 8 vCPUs (AMD EPYC).", "HSE06-D3(BJ) single point of a molecule in our DFT code, with a search for lower electronic states (5 atoms): 16 s on 8 vCPUs (AMD EPYC).", "HSE06-D3(BJ) single point in our DFT code, with a search for lower electronic states (144 atoms): 25 s on one H200.", "rev-vdW-DF2 single points on 3 structures in our DFT code, with a search for lower electronic states (149 atoms): 259 s on 16 vCPUs (AMD EPYC).", "RPBE single points on 3 structures in our DFT code, with a search for lower electronic states (149 atoms): 271 s on 16 vCPUs (AMD EPYC).", "HSE06-D3(BJ) single points on 3 structures in our DFT code, with a search for lower electronic states (149 atoms): 67 s on one H100.", "r²SCAN+rVV10 force constants by finite differences in our DFT code, 4 runs (144 to 149 atoms): 476 to 1,082 s each on 16 vCPUs (AMD EPYC).", "r²SCAN+rVV10 force constants by finite differences in our DFT code (5 atoms): 58 s on 8 vCPUs (AMD EPYC)."]}